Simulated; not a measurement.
{"formula": "Ag2O", "space_group": "Pn-3m", "property": "Seebeck coefficient against doping and temperature", "of": {"carriers": "holes"}, "method": {"name": "Boltzmann equation at a constant relaxation time, on HSE06's bands with spin–orbit coupling, as our own script fitted them to its levels and r²SCAN's", "program": "The DFT code and BoltzTraP2 26.3.1", "known_error": "In our tests on five undoped semimetals at 300 K, it had the wrong sign in two, and missed the measured coefficients by 8 to 79 μV/K, while it gave another, Fe₂VAl, a false gap of about 1 eV. In later tests with the DFT code on ScAs and WSi₂, whose bands overlap by over 1 eV, it had the right signs, and missed their small coefficients by up to 7 μV/K. In our tests on 16 doped crystals with gaps under 1 eV in r²SCAN, it missed 66 measured coefficients by 20 μV/K in the median, and nine in ten by under 70."}, "notes": ["BoltzTraP2 interpolated the bands from 47 k-points that symmetry leaves distinct, and misses further points near the edges by about 1 meV.", "Each mass is that of one parabolic band with as many holes and the same conductivity or Seebeck coefficient. Those are of the holes alone, and count the undoped crystal's own among them.", "While one sign of carrier conducts, the coefficient depends on how the relaxation time changes with energy, and not on its length. The second set of values has scattering in proportion to the density of states, which in doped crystals missed measurements by more, nearly always falling short, and sometimes had the wrong sign.", "Doping only moves the Fermi level in the static crystal's bands, which is crude at 10²¹ per cm³. Phonon drag and polarons are left out, and whether the crystal can be so doped or so heated isn't calculated.", "The remaining notes are on the crystal's structure and ground state.", "r²SCAN puts Cu's and Ag's filled d levels too high, so such a compound's gap is typically 0.8 to 1.5 eV too narrow, and can close."], "caution": "Some of these results are doubtful; see the notes after them.", "structure": {"origin_choice": 2, "cell": {"a": 4.757}, "sites": [["Ag", "4b", 0, 0, 0], ["O", "2a", 0.25, 0.25, 0.25]], "relaxed_in": "r²SCAN", "starting_structure": "a measured one from the Crystallography Open Database"}, "values": {"net_doping_per_cm3": [1e+18, 1e+19, 1e+20, 1e+21], "seebeck_coefficient_microvolt_per_K": {"300 K": [439, 249, 107, 67], "600 K": [579, 384, 214, 121], "900 K": [610, 486, 302, 164]}, "seebeck_coefficient_with_scattering_by_density_of_states_microvolt_per_K": {"300 K": [359, 171, 36, 17], "600 K": [470, 275, 103, 34], "900 K": [385, 350, 168, 57]}, "conductivity_over_relaxation_time_1e18_per_ohm_m_s": {"300 K": [0.036, 0.35, 2.7, 18], "600 K": [0.026, 0.26, 2.3, 18], "900 K": [0.023, 0.22, 2.1, 18]}, "undoped_seebeck_coefficient_microvolt_per_K": {"600 K": -305, "900 K": -250}, "undoped_seebeck_coefficient_with_scattering_by_density_of_states_microvolt_per_K": {"600 K": -560, "900 K": -485}, "undoped_conductivity_over_relaxation_time_1e18_per_ohm_m_s": {"600 K": 0.00021, "900 K": 0.011}, "undoped_carriers_of_each_sign_per_cm3": {"600 K": 2700000000000000.0, "900 K": 1.4e+17}, "fermi_level_below_the_valence_band_top_eV": {"300 K": [-0.07, 0.0, 0.09, 0.28], "600 K": [-0.21, -0.09, 0.05, 0.26], "900 K": [-0.38, -0.2, -0.02, 0.22]}, "conductivity_mass_in_electron_masses": {"300 K": [0.78, 0.81, 1.0, 1.6], "600 K": [1.1, 1.1, 1.2, 1.5], "900 K": [1.3, 1.3, 1.4, 1.6]}, "seebeck_mass_in_electron_masses": {"300 K": [0.65, 0.67, 0.84, 2.3], "600 K": [0.97, 0.99, 1.2, 2.3], "900 K": [1.5, 1.5, 1.6, 2.3]}, "highest_power_factor_over_relaxation_time_1e10_W_per_m_K2_s": {"300 K": 8.2, "600 K": 27, "900 K": 48}, "doping_at_that_power_factor_per_cm3": {"300 K": 1e+21, "600 K": 1e+21, "900 K": 1e+21}, "seebeck_coefficient_at_that_power_factor_microvolt_per_K": {"300 K": 67, "600 K": 121, "900 K": 164}, "with_a_coefficient_of_at_least_100_microvolt_per_K": {"highest_power_factor_over_relaxation_time_1e10_W_per_m_K2_s": {"300 K": 3.1}, "doping_at_that_power_factor_per_cm3": {"300 K": 1e+20}, "seebeck_coefficient_at_that_power_factor_microvolt_per_K": {"300 K": 101}}, "gap_of_these_bands_eV": 0.99}, "ground_state": {"method": "r²SCAN", "program": "dft", "energy_above_hull_meV_per_atom": 0, "magnetic_order": "none"}, "notes_on_the_results": {"notes": ["The bands are r²SCAN's, corrected by a fit to HSE06's own levels at 47 k-points. Near the edges the fit misses a point that is left out of it by about 1 meV, on average.", "The bands have a gap of 0.99 eV, against a gap of 0.10 eV in r²SCAN with spin–orbit coupling. HSE06 was made self-consistent on a thin k-mesh, which can widen a narrow gap by about 0.05 eV.", "Within 0.3 eV of their top, the valence bands have maxima at Γ (one valley) and at Γ (one valley, shared by 2 bands, 0.23 eV lower).", "The undoped crystal's own electrons and holes change the coefficient by 10 μV/K or more up to 10¹⁸ per cm³ at 900 K, and the second set's often at heavier doping and lower temperature too. Those values hang on the gap, and on giving electrons and holes the same relaxation time.", "The undoped values hang on the gap, and the coefficient above all on the assumption that electrons and holes have the same relaxation time. At 600 K they hold only for a perfect crystal, since a real one's defects can outnumber so few carriers. At 300 K the gap is too wide for the sums to give them.", "The highest power factor is sought among the dopings of 10¹⁷ to 10²¹ per cm³ that give the coefficient the carriers' own sign, and leave the Fermi level within 0.5 eV of the gap. At 300, 600 and 900 K it is still rising at one of those limits. At 300 K its coefficient is under 100 μV/K in size, so the carriers' own conduction of heat would leave a poor thermoelectric."]}, "run_times": {"this_property": ["r²SCAN+SOC single point with band energies, 4 runs (6 atoms, 256 k-points): from 10 s (bands at 8 k-points) to 18 s (bands at 31 k-points) on 4 vCPUs (AMD EPYC), summing to 52 s.", "Gaussian-process model of a hybrid's correction to the bands, 3 runs: 1 to 2 s each on 4 vCPUs (Intel Xeon), summing to 5 s.", "HSE06+SOC single point with band energies, 2 runs (6 atoms, 32 k-points, light settings): 41 s (bands at 13 k-points) and 55 s (bands at 28 k-points) on 16 vCPUs (AMD EPYC).", "BoltzTraP2, band interpolation and Boltzmann transport (6 atoms, 4 bands, 47 irreducible k-points): 4 s on 4 vCPUs (Intel Xeon).", "BoltzTraP2, band interpolation and search for valleys (6 atoms, 4 bands, 47 irreducible k-points): 3 s on 4 vCPUs (Intel Xeon).", "Together these used 30 vCPU-minutes."]}}